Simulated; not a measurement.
{"material": "amorphous SiO₂/largely crystalline HfO₂ with an oxide layer of 50% Po and 50% Zr", "family": "dipole layers between amorphous silica and largely crystalline hafnia", "design": {"dopant": "Zr", "codopant": "Po", "share": 50}, "added_cations_1e14_per_cm2": {"Po": 3.63, "Zr": 3.63}, "method": "Learned potentials made this structure. NEP89 quenched the two films, and PET-MAD relaxed them, and then, with every mass set to 25 u, melted the middle of the stack at 5000 K, held it at 3200 K for 4.5 ps, cooled it to 1400 K in 9 ps and then to 100 K, and relaxed it. r²SCAN at 500 eV (PAW, Γ point, dipole correction) then relaxed it for up to 12 steps, towards 0.12 eV/Å. Atoms tagged 0 stayed where the potentials put them, and those tagged 2 moved as one body. The undoped stacks' and crystalline oxides' values were calculated beforehand in the DFT code, with the same PAW files. A threshold shift is the vacuum step of a blank, which is the same stack with a layer of HfO₂, less this stack's.", "check_against_measurements": "This method missed its check: for six elements, differences between mean shifts were 0.32 V off, where 0.25 was allowed and predicting no change gives 0.44. That supports a large change's direction, and not its size. The other quantities are unchecked. No measured shift was compared for Po. No measured shift was compared for Zr.", "limits": "There is no silicon channel, gate metal or fixed charge, and the layer was put at the interface by hand. The potentials have no explicit long-range electrostatics. PET-MAD's energies favour large dipoles more than r²SCAN's do, so it probably exaggerates differences between layers. The slab's free faces can set its gap. The melt's height is fixed by an assumed volume for each oxide, which the added thickness mostly repeats.", "note": "This is one small glass. Its step scatters from glass to glass by 0.6 to 1.2 V, depending on the layer, so only the mean of many is a prediction. A state's shares are as the DFT code divides it among the atoms, and another division would give other shares.", "zero_of_the_shifts": "The blank only adds HfO₂ to HfO₂, which should shift nothing, yet its vacuum step lies 0.26 ± 0.05 V from that of the stack with no layer, for an unknown cause. So the zero of these shifts is unsure by about that much, and those from the blank were mostly more negative than the measured ones.", "threshold_shift_of_all_cells_V": {"mean": -0.656, "standard_error": 0.065, "cells": 125, "mean_from_the_stack_with_no_layer": -0.385}, "r2SCAN": {"vacuum_step_hafnia_less_silica_eV": -1.047, "slab_gap_eV": 3.308, "highest_filled_state_shares": {"O": 0.95, "Si": 0.0, "Hf": 0.04, "Zr": 0.0, "Po": 0.0}, "lowest_empty_state_shares": {"O": 0.47, "Si": 0.01, "Hf": 0.05, "Zr": 0.12, "Po": 0.35}, "threshold_shift_V": -0.546, "largest_force_left_eV_per_angstrom": 0.1, "dopants": {"Po": {"effective_coordination_number": 3.82, "oxygen_bond_angstrom": 2.092, "share_of_its_oxygens_on_Si": 0.27, "share_of_its_oxygens_on_Hf": 0.47}, "Zr": {"effective_coordination_number": 5.94, "oxygen_bond_angstrom": 2.117, "share_of_its_oxygens_on_Si": 0.3, "share_of_its_oxygens_on_Hf": 0.75}}, "Si_O_Si_bridges": 42, "oxygens_on_one_Si": 13, "O_O_bonds": 0}, "structure_from_the_learned_potentials": {"cell_angstrom": [10.5, 10.5, 29.0], "elements": "O O O Si O O Si O O Si Si Si O O Si Si O Si O Si O Si Si Si O O Si O Si O O O Si Si O O Si O O Si O O Si O O O O O O O O O O Si O Si Si O O Si O O O O O O O O Si O O O O O O O Hf Hf Hf Hf Hf Hf O Hf O Hf O O O O Hf O Hf O O O Hf O O Hf O O O O O O Hf Hf O O O O Hf Hf O O O O O O O O O O Hf O O O O O Hf Hf Hf Hf O Hf O Hf O O O O O Hf O Zr O Zr Po O O Po O O Zr O O Zr O O O O O Po O O Po O", "tags": "100100001000001110111101111100100010100001000010111100110001100001110101211222212111111212221122221122111111212121212111212221212211222212121221111111111111111111111111", "positions_angstrom": [[1.723, 9.838, 12.727], [1.394, 6.51, 7.381], [8.62, 4.161, 5.124], [0.274, 6.345, 10.977], [8.257, 10.079, 8.664], [5.277, 7.773, 5.596], [3.845, 8.242, 6.163], [9.301, 0.424, 6.562], [5.687, 8.766, 9.61], [4.896, 7.31, 8.874], [1.675, 0.043, 8.749], [8.517, 4.153, 8.252], [9.757, 8.275, 7.295], [2.667, 0.768, 7.712], [7.186, 9.427, 9.87], [7.109, 1.882, 10.796], [5.959, 2.271, 11.887], [6.628, 7.547, 6.449], [4.256, 6.397, 10.018], [2.874, 9.908, 11.579], [4.137, 2.249, 9.985], [8.49, 7.962, 12.309], [4.367, 3.67, 6.166], [8.922, 5.187, 16.762], [7.998, 8.373, 10.808], [10.316, 4.761, 11.142], [8.751, 4.221, 11.199], [5.503, 5.932, 15.433], [2.022, 5.938, 5.999], [6.277, 7.185, 8.016], [7.082, 0.27, 10.797], [3.202, 4.806, 6.032], [3.911, 0.792, 6.702], [8.727, 9.536, 7.213], [6.602, 2.461, 9.362], [3.847, 7.892, 7.767], [2.078, 10.012, 14.323], [3.892, 2.138, 5.744], [4.679, 3.568, 7.756], [0.535, 7.675, 8.102], [0.061, 2.708, 6.292], [8.055, 4.715, 12.534], [7.195, 4.681, 5.794], [7.486, 8.92, 6.382], [1.434, 8.998, 8.345], [0.747, 5.16, 5.282], [2.264, 1.155, 14.434], [3.81, 9.864, 5.921], [0.051, 7.014, 9.511], [9.914, 7.187, 12.07], [1.29, 5.918, 18.906], [3.504, 3.074, 12.563], [7.202, 4.192, 7.332], [10.064, 4.243, 5.943], [5.858, 3.894, 14.142], [3.404, 6.806, 11.411], [5.148, 2.332, 8.684], [7.341, 6.294, 5.733], [0.371, 0.977, 8.548], [4.364, 2.073, 11.615], [2.15, 0.024, 10.273], [2.702, 7.331, 5.409], [9.688, 4.899, 7.395], [8.979, 2.593, 8.368], [5.714, 4.137, 5.316], [3.472, 8.428, 11.395], [1.864, 6.341, 11.261], [8.224, 4.756, 9.726], [9.943, 1.676, 7.417], [4.001, 6.102, 12.729], [5.21, 1.019, 7.698], [3.999, 0.508, 11.975], [10.021, 0.964, 23.876], [7.892, 6.454, 16.11], [0.033, 0.54, 17.446], [1.272, 3.357, 21.86], [3.024, 4.774, 22.342], [1.271, 2.112, 23.448], [8.277, 7.356, 23.451], [7.27, 5.466, 14.243], [6.524, 4.776, 22.341], [8.379, 3.449, 19.533], [10.262, 2.128, 19.613], [8.164, 8.495, 19.795], [10.088, 2.391, 14.313], [2.935, 2.007, 17.163], [6.484, 7.519, 19.148], [8.283, 8.606, 21.869], [8.75, 0.26, 15.635], [1.273, 5.885, 22.061], [10.024, 10.021, 22.354], [1.275, 8.606, 21.868], [0.928, 0.432, 19.34], [10.075, 9.782, 20.308], [10.027, 8.653, 23.831], [3.023, 8.655, 23.824], [8.273, 2.11, 23.446], [3.021, 3.407, 23.816], [9.633, 7.247, 19.629], [4.499, 9.335, 16.318], [10.022, 3.406, 23.822], [4.772, 0.636, 22.057], [0.834, 9.42, 15.164], [3.204, 7.291, 19.768], [2.917, 9.889, 20.195], [3.165, 4.442, 20.19], [3.219, 5.943, 18.21], [1.187, 3.754, 19.581], [4.775, 5.889, 22.053], [9.989, 3.956, 17.491], [6.52, 3.406, 23.812], [8.195, 9.735, 18.222], [3.021, 10.023, 22.35], [4.605, 8.769, 19.675], [3.028, 6.212, 23.87], [5.159, 10.009, 18.165], [8.275, 0.633, 22.062], [9.94, 4.562, 20.277], [6.498, 9.882, 20.268], [6.712, 2.122, 19.94], [3.022, 0.966, 23.872], [1.072, 8.927, 18.291], [1.27, 0.634, 22.063], [4.77, 3.362, 21.858], [6.522, 10.024, 22.35], [4.413, 7.642, 17.488], [6.524, 6.212, 23.869], [1.165, 2.538, 16.325], [8.278, 3.357, 21.86], [8.275, 5.886, 22.058], [6.741, 0.685, 18.548], [5.061, 3.514, 19.756], [4.771, 2.112, 23.442], [4.776, 7.359, 23.448], [10.023, 6.211, 23.874], [10.024, 4.772, 22.346], [5.039, 5.008, 18.219], [1.274, 7.358, 23.452], [6.638, 4.576, 20.268], [6.526, 8.654, 23.822], [2.283, 1.929, 19.127], [4.774, 8.611, 21.866], [6.52, 0.966, 23.87], [1.04, 7.695, 19.867], [2.867, 5.828, 16.073], [3.981, 4.9, 14.344], [8.742, 9.28, 13.257], [6.298, 6.439, 17.402], [7.276, 10.343, 14.3], [8.397, 4.124, 15.538], [2.369, 4.052, 17.823], [10.041, 9.183, 16.726], [3.045, 0.112, 16.845], [7.871, 5.049, 18.079], [1.222, 4.663, 16.191], [10.272, 6.035, 16.27], [5.999, 1.003, 15.912], [9.674, 2.167, 16.297], [8.528, 2.579, 11.166], [7.404, 7.133, 13.162], [8.012, 2.163, 17.746], [3.444, 9.22, 14.625], [1.84, 4.237, 14.225], [1.323, 2.516, 13.209], [6.345, 8.984, 15.458], [3.959, 3.162, 15.735], [5.966, 3.026, 16.178], [4.931, 2.253, 18.082]]}, "structure_after_r2SCAN": {"cell_angstrom": [10.5, 10.5, 29.0], "elements": "O O O Si O O Si O O Si Si Si O O Si Si O Si O Si O Si Si Si O O Si O Si O O O Si Si O O Si O O Si O O Si O O O O O O O O O O Si O Si Si O O Si O O O O O O O O Si O O O O O O O Hf Hf Hf Hf Hf Hf O Hf O Hf O O O O Hf O Hf O O O Hf O O Hf O O O O O O Hf Hf O O O O Hf Hf O O O O O O O O O O Hf O O O O O Hf Hf Hf Hf O Hf O Hf O O O O O Hf O Zr O Zr Po O O Po O O Zr O O Zr O O O O O Po O O Po O", "tags": "100100001000001110111101111100100010100001000010111100110001100001110101211222212111111212221122221122111111212121212111212221212211222212121221111111111111111111111111", "positions_angstrom": [[1.698, 9.886, 12.618], [1.394, 6.51, 7.381], [8.62, 4.161, 5.124], [0.295, 6.344, 10.963], [8.257, 10.079, 8.664], [5.277, 7.773, 5.596], [3.845, 8.242, 6.163], [9.301, 0.424, 6.562], [5.694, 8.764, 9.617], [4.896, 7.31, 8.874], [1.675, 0.043, 8.749], [8.517, 4.153, 8.252], [9.757, 8.275, 7.295], [2.667, 0.768, 7.712], [7.193, 9.436, 9.843], [7.129, 1.888, 10.771], [5.996, 2.273, 11.878], [6.628, 7.547, 6.449], [4.244, 6.38, 9.982], [2.894, 9.958, 11.532], [4.153, 2.256, 9.976], [8.537, 8.034, 12.217], [4.367, 3.67, 6.166], [8.976, 5.412, 16.574], [8.076, 8.386, 10.703], [10.368, 4.746, 11.113], [8.792, 4.226, 11.161], [5.561, 6.031, 15.316], [2.022, 5.938, 5.999], [6.277, 7.185, 8.016], [7.097, 0.272, 10.793], [3.202, 4.806, 6.032], [3.911, 0.792, 6.702], [8.727, 9.536, 7.213], [6.611, 2.464, 9.347], [3.847, 7.892, 7.767], [2.074, 10.142, 14.19], [3.892, 2.138, 5.744], [4.679, 3.568, 7.756], [0.535, 7.675, 8.102], [0.061, 2.708, 6.292], [8.114, 4.797, 12.458], [7.195, 4.681, 5.794], [7.486, 8.92, 6.382], [1.434, 8.998, 8.345], [0.747, 5.16, 5.282], [2.201, 1.289, 14.25], [3.81, 9.864, 5.921], [0.056, 7.002, 9.502], [9.932, 7.188, 12.05], [1.323, 6.161, 18.625], [3.539, 3.14, 12.482], [7.202, 4.192, 7.332], [10.064, 4.243, 5.943], [5.906, 4.051, 13.963], [3.408, 6.867, 11.341], [5.148, 2.332, 8.684], [7.341, 6.294, 5.733], [0.371, 0.977, 8.548], [4.397, 2.099, 11.599], [2.186, 0.105, 10.243], [2.702, 7.331, 5.409], [9.688, 4.899, 7.395], [8.979, 2.593, 8.368], [5.714, 4.137, 5.316], [3.47, 8.481, 11.28], [1.879, 6.37, 11.26], [8.241, 4.773, 9.713], [9.943, 1.676, 7.417], [4.083, 6.234, 12.641], [5.21, 1.019, 7.698], [4.028, 0.538, 11.964], [10.056, 1.245, 23.617], [7.943, 6.675, 15.915], [0.082, 0.765, 17.227], [1.307, 3.638, 21.601], [3.06, 5.056, 22.082], [1.307, 2.393, 23.188], [8.313, 7.638, 23.192], [7.295, 5.614, 14.098], [6.559, 5.057, 22.081], [8.43, 3.694, 19.317], [10.292, 2.382, 19.39], [8.19, 8.76, 19.55], [10.073, 2.569, 14.077], [2.96, 2.226, 16.935], [6.51, 7.769, 18.936], [8.318, 8.887, 21.609], [8.829, 0.442, 15.405], [1.309, 6.166, 21.801], [10.06, 10.302, 22.095], [1.31, 8.887, 21.608], [0.98, 0.673, 19.122], [10.094, 10.04, 20.049], [10.063, 8.934, 23.571], [3.058, 8.936, 23.565], [8.308, 2.391, 23.187], [3.056, 3.688, 23.557], [9.656, 7.551, 19.196], [4.555, 9.547, 16.099], [10.057, 3.687, 23.562], [4.808, 0.917, 21.798], [0.891, 9.498, 15.066], [3.219, 7.555, 19.517], [2.965, 10.172, 19.941], [3.204, 4.726, 19.927], [3.268, 6.167, 17.993], [1.213, 4.004, 19.332], [4.81, 6.17, 21.794], [10.048, 4.188, 17.299], [6.556, 3.687, 23.552], [8.209, 9.99, 17.972], [3.056, 10.304, 22.091], [4.635, 9.02, 19.446], [3.063, 6.493, 23.61], [5.197, 10.232, 17.928], [8.31, 0.914, 21.802], [9.972, 4.847, 20.02], [6.531, 10.158, 20.013], [6.753, 2.374, 19.701], [3.058, 1.247, 23.613], [1.136, 9.169, 18.069], [1.306, 0.915, 21.804], [4.806, 3.644, 21.598], [6.558, 10.305, 22.09], [4.462, 7.85, 17.24], [6.56, 6.494, 23.609], [1.191, 2.787, 16.088], [8.314, 3.638, 21.6], [8.311, 6.167, 21.798], [6.759, 0.936, 18.304], [5.102, 3.755, 19.52], [4.807, 2.393, 23.182], [4.811, 7.64, 23.188], [10.059, 6.492, 23.614], [10.06, 5.053, 22.086], [5.079, 5.215, 17.98], [1.31, 7.639, 23.193], [6.662, 4.834, 20.018], [6.561, 8.936, 23.562], [2.304, 2.187, 18.892], [4.809, 8.892, 21.606], [6.556, 1.247, 23.611], [1.07, 7.915, 19.621], [2.92, 6.02, 15.84], [4.017, 5.02, 14.208], [8.799, 9.366, 13.136], [6.347, 6.654, 17.204], [7.361, 10.493, 14.103], [8.45, 4.311, 15.378], [2.423, 4.283, 17.583], [10.078, 9.388, 16.584], [3.092, 0.332, 16.625], [7.904, 5.258, 17.863], [1.251, 4.904, 15.98], [10.308, 6.275, 16.064], [6.101, 1.219, 15.706], [9.701, 2.374, 16.077], [8.548, 2.589, 11.152], [7.379, 7.261, 13.017], [8.033, 2.411, 17.493], [3.481, 9.398, 14.44], [1.853, 4.409, 14.017], [1.33, 2.678, 13.047], [6.401, 9.158, 15.249], [4.013, 3.306, 15.527], [6.022, 3.226, 15.998], [4.965, 2.471, 17.858]]}, "run_times": ["melt and quench of 2 cells with the learned potential PET-MAD, 64 runs (168 atoms): 2,238 to 5,325 s each on 4 vCPUs (AMD EPYC, Intel Xeon).", "r²SCAN relaxation, 127 runs (168 atoms): 553 to 5,381 s each on 16 vCPUs (AMD EPYC, Intel Xeon).", "HSE06 single point, 4 runs (168 atoms): 785 to 1,457 s each on 16 vCPUs (AMD EPYC, Intel Xeon)."]}